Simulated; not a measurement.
{"formula": "Sr2MnPt3Ge4", "space_group": "P-4m2", "property": "relaxed structure and formation energy", "method": {"name": "r²SCAN", "program": "our DFT code", "known_error": "On magnetic metals in our tests, it missed measured formation enthalpies by 0.08 eV per atom and volumes by 2% on average. Its competing phases and elements may have used any of our builds. Put on one zero, their energies agreed within 0.13 meV per atom in nine of ten, but about one magnetic run in fifty ended in another state."}, "notes": ["A learned potential took the relaxation's first steps, and DFT finished it. No distortion of lower symmetry was looked for, except any that an order of spins or orbitals brings, so the crystal may be unstable against one.", "The values with spin–orbit coupling rest on a further run, with no atom moved and the spins started along c. All the others leave it out. In our tests on six compounds, our DFT code and VASP differed by 0.01 eV per atom on average in the coupling's effect on the formation energy.", "The hull is built from a list of measured and predicted phases of these elements, in the same method. Most of those were relaxed by a learned potential and then loosely by DFT, which in a few left the potential's cell as it was.", "In our tests the cohesive energies of 22 transition metals missed by 0.4 eV per atom on average, and a compound carries its elements' errors in proportion.", "The states at the Fermi level are averaged over about 0.1 eV.", "A label such as Pt1 counts that element's sites, in the structure's order.", "Our list of phases has no other structure of this formula, so none was compared.", "r²SCAN can give a metal moments that are too large, or that the real one lacks, and can choose the wrong order."], "structure": {"cell": {"a": 4.369, "c": 10.367}, "sites": [["Sr", "2g", 0, 0.5, 0.2535], ["Mn", "1a", 0, 0, 0], ["Pt", "1b", 0.5, 0.5, 0], ["Pt", "2g", 0, 0.5, 0.6211], ["Ge", "1c", 0.5, 0.5, 0.5], ["Ge", "1d", 0, 0, 0.5], ["Ge", "2g", 0, 0.5, 0.8687]], "relaxed_in": "r²SCAN", "before_relaxation": {"source": "a calculated one from the Alexandria database", "space_group": "P-4m2", "cell": {"a": 4.381, "c": 10.465}, "sites": [["Sr", "2g", 0, 0.5, 0.2517], ["Mn", "1a", 0, 0, 0], ["Pt", "1b", 0.5, 0.5, 0], ["Pt", "2g", 0, 0.5, 0.6248], ["Ge", "1c", 0.5, 0.5, 0.5], ["Ge", "1d", 0, 0, 0.5], ["Ge", "2g", 0, 0.5, 0.8723]]}}, "values": {"formation_energy_eV_per_atom": -0.772, "energy_above_hull_meV_per_atom": 13, "cohesive_energy_eV_per_atom": 4.71, "band_gap_eV": 0.0, "states_at_fermi_level_per_eV_per_atom": 0.39, "unenhanced_sommerfeld_coefficient_mJ_per_K2_per_mol_of_atoms": 0.92, "density_g_per_cm3": 9.28, "volume_Å3_per_atom": 19.79, "magnetic_order": "ferromagnetic", "kind_of_order_is_decided_in_this_method": true, "net_moment_μB_per_formula_unit": 3.61, "formation_energy_with_spin_orbit_eV_per_atom": -0.759, "band_gap_with_spin_orbit_eV": 0.0, "states_at_fermi_level_with_spin_orbit_per_eV_per_atom": 0.41, "dimensions_of_bonding": 3, "is_polar": false, "nearest_neighbours_Å": {"Pt–Ge": 2.52, "Mn–Ge": 2.57, "Sr–Ge": 3.34}, "neighbours": {"Sr": "8 Ge (4 at 3.34 and 4 at 3.36 Å), 6 Pt (4 at 3.35 and 2 at 3.42 Å) and 2 Mn at 3.42 Å [1 more Ge at 3.99 Å]", "Mn": "4 Ge at 2.57 Å, 4 Pt at 3.09 Å and 4 Sr at 3.42 Å", "Pt1": "4 Ge at 2.57 Å, 4 Mn at 3.09 Å and 4 Sr at 3.42 Å", "Pt2": "5 Ge (4 at 2.52 and 1 at 2.57 Å) and 4 Sr at 3.35 Å", "Ge1 and Ge2": "4 Pt at 2.52 Å, 4 Ge at 3.09 Å and 4 Sr at 3.36 Å", "Ge3": "3 Pt at 2.57 Å, 2 Mn at 2.57 Å and 4 Sr at 3.34 Å [1 more Sr at 3.99 Å]"}, "shortest_distances_of_other_pairs_Å": {"Pt–Pt": 3.98}, "lowest_mixture_of_other_formulas": [{"formula": "SrPtGe2", "space_group": "Cmcm", "share_of_atoms": 0.8, "formation_energy_eV_per_atom": -0.79, "structure_is_by_analogy": true}, {"formula": "MnPt", "space_group": "P4/mmm", "share_of_atoms": 0.2, "formation_energy_eV_per_atom": -0.76, "structure_is_from": "the Materials Project"}], "energy_above_that_mixture_meV_per_atom": 13}, "notes_on_the_results": {"notes": ["The formation energy is relative to fcc Sr (ferromagnetic in r²SCAN, unlike the real metal; the moments lower that metal by about 8 meV per Sr atom), antiferromagnetic δ-Mn (lower in r²SCAN than its usual form), fcc Pt and diamond Ge."]}, "run_times": {"relaxation_and_ground_state": ["The learned potential PET-OMat, first guess at the structure, which DFT may not use (10 atoms): 9 s on 4 vCPUs (AMD EPYC).", "Our DFT code, r²SCAN single point, 3 runs (10 atoms, spin-polarised): from 21 s (64 k-points) to 46 s (432 k-points) on 4 vCPUs (AMD EPYC), summing to 97 s.", "Our DFT code, r²SCAN single point, 8 runs (spin-polarised): from 17 s (20 atoms, 128 k-points, light settings) to 69 s (40 atoms, 64 k-points, light settings) on 16 vCPUs (AMD EPYC), summing to 4.2 min.", "Our DFT code, r²SCAN relaxation (10 atoms, 196 k-points, spin-polarised, 5 steps): 20 s on 16 vCPUs (AMD EPYC).", "Our DFT code, r²SCAN single point with band energies (10 atoms, 512 k-points, bands at 115 k-points, spin-polarised): 38 s on 16 vCPUs (AMD EPYC).", "Our DFT code, r²SCAN single point with density of states (10 atoms, 147 k-points, 1,176-point k-mesh for the density of states, spin-polarised): 24 s on 16 vCPUs (AMD EPYC).", "Our DFT code, r²SCAN+SOC single point with density of states (10 atoms, 147 k-points, 1,176-point k-mesh for the density of states): 55 s on 16 vCPUs (AMD EPYC).", "Together these used 1.8 vCPU-hours."]}}